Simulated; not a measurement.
{"formula": "Rb3AuO", "space_group": "Pm-3m", "property": "band gap under pressure", "method": {"name": "r²SCAN+rVV10, from cells of slightly less and more volume with the shape and atoms relaxed, at 0 K", "program": "dft", "known_error": "In our tests of r²SCAN on nine mostly stiff crystals without moments, the gap's dE/d ln V was on average 1.0 eV from the measured one and its dE/dP 7 meV per GPa, though a soft crystal's error per GPa can be many times that."}, "notes": ["The remaining notes are on the crystal's structure and ground state.", "A real form can lie above another if it is made at high pressure or temperature. DFT can also misrank two forms, as r²SCAN puts rutile above anatase, and hcp Co above bcc.", "The ground state's two gaps alone don't show whether spin–orbit coupling has inverted the bands."], "caution": "Some of these results are doubtful; see the notes after them.", "values": {"gap_slope_with_pressure_meV_per_GPa": -77.9, "gap_slope_with_log_volume_eV": 1.57, "least_direct_gap_slope_with_log_volume_eV": 1.39, "hydrostatic_bulk_modulus_GPa": 20.1}, "structure": {"cell": {"a": 5.45}, "sites": [["Rb", "3c", 0, 0.5, 0.5], ["Au", "1a", 0, 0, 0], ["O", "1b", 0.5, 0.5, 0.5]], "relaxed_in": "r²SCAN+rVV10", "starting_structure": "a measured one from the Crystallography Open Database"}, "ground_state": {"method": "r²SCAN+rVV10", "program": "dft", "energy_above_hull_meV_per_atom": 35, "band_gap_eV": 0.19, "band_gap_with_spin_orbit_eV": 0.14, "magnetic_order": "none"}, "notes_on_the_results": {"notes": ["With 1% less and more volume (steps of 0.01 in ln V), and the shape and atoms relaxed, the pressure changes by +0.21 and −0.20 GPa, which is a bulk modulus of 20.1 GPa.", "The r²SCAN+rVV10 gap changes by −16 meV when squeezed and by +16 meV when stretched, so dE/d ln V is 1.57 eV and dE/dP is −77.9 meV per GPa.", "The least direct gap changes by −14 meV when squeezed and by +14 meV when stretched, so its dE/d ln V is 1.39 eV and its dE/dP is −68.9 meV per GPa.", "Spin–orbit coupling may invert the bands, and these values, which leave it out, could then be far off.", "The remaining notes are on the crystal's structure and ground state.", "Another structure of this formula, one built by analogy with a form of Rb₃OCl, in space group Pnma, lies 27 meV per atom below the crystal.", "In r²SCAN+rVV10, a gap as narrow as this crystal's is often half the real one, or less."]}, "run_times": {"this_property": ["r²SCAN+rVV10 relaxation in a fixed cell, 3 runs (5 atoms, 256 k-points, 1 step): 14 to 15 s each on 4 vCPUs (AMD EPYC), summing to 43 s.", "r²SCAN+rVV10 single point with band energies, 2 runs (5 atoms, 128 k-points, bands at 48 k-points): 13 to 14 s each on 4 vCPUs (AMD EPYC).", "Together these used 4.7 vCPU-minutes."]}}